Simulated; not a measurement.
{"formula": "CoIr2Pd", "space_group": "R-3m", "property": "relaxed structure and formation energy", "method": {"name": "r²SCAN", "program": "our DFT code", "known_error": "On magnetic metals in our tests, it missed measured formation enthalpies by 0.08 eV per atom and volumes by 2% on average. Its competing phases and elements may have used any of our builds. Put on one zero, their energies agreed within 0.13 meV per atom in nine of ten, but about one magnetic run in fifty ended in another state."}, "notes": ["A learned potential took the relaxation's first steps, and DFT finished it. No distortion of lower symmetry was looked for, except any that an order of spins or orbitals brings, so the crystal may be unstable against one.", "The values with spin–orbit coupling rest on a further run, with no atom moved and the spins started along c. All the others leave it out. In our tests on six compounds, our DFT code and VASP differed by 0.01 eV per atom on average in the coupling's effect on the formation energy.", "The hull is built from a list of measured and predicted phases of these elements, in the same method. Most of those were relaxed by a learned potential and then loosely by DFT, which in a few left the potential's cell as it was.", "In our tests the cohesive energies of 22 transition metals missed by 0.4 eV per atom on average, and a compound carries its elements' errors in proportion.", "The states at the Fermi level are averaged over about 0.1 eV.", "Our list of phases has no other structure of this formula, so none was compared.", "r²SCAN puts the magnetic metals Cr, Fe and Co too low in energy beside many of their compounds, so one that has been made can seem unstable, most of all where that element is among its competing phases. In our tests, the formation energies of CoSb, Co₂P, Zr₂Co, HfCo₂, FeGe, FeSi and Cr₃Si lay about 0.1 to 0.2 eV per atom above measured ones, but those of Pt's alloys with Cr or Fe (CrPt₃, FePt, FePt₃ and Fe₃Pt) lay about as far below.", "r²SCAN can give a metal moments that are too large, or that the real one lacks, and can choose the wrong order."], "structure": {"cell": {"a": 2.693, "c": 26.155}, "sites": [["Co", "3a", 0, 0, 0], ["Ir", "6c", 0, 0, 0.2551], ["Pd", "3b", 0, 0, 0.5]], "relaxed_in": "r²SCAN", "before_relaxation": {"source": "a calculated one from the Alexandria database", "space_group": "R-3m", "cell": {"a": 2.715, "c": 26.149}, "sites": [["Co", "3a", 0, 0, 0], ["Ir", "6c", 0, 0, 0.2553], ["Pd", "3b", 0, 0, 0.5]]}}, "values": {"formation_energy_eV_per_atom": 0.062, "energy_above_hull_meV_per_atom": 71, "cohesive_energy_eV_per_atom": 5.71, "band_gap_eV": 0.0, "states_at_fermi_level_per_eV_per_atom": 1.22, "unenhanced_sommerfeld_coefficient_mJ_per_K2_per_mol_of_atoms": 2.88, "density_g_per_cm3": 16.68, "volume_Å3_per_atom": 13.68, "magnetic_order": "antiferromagnetic", "kind_of_order_is_decided_in_this_method": true, "net_moment_μB_per_formula_unit": 0.0, "formation_energy_with_spin_orbit_eV_per_atom": 0.05, "band_gap_with_spin_orbit_eV": 0.0, "states_at_fermi_level_with_spin_orbit_per_eV_per_atom": 1.16, "dimensions_of_bonding": 3, "is_polar": false, "nearest_neighbours_Å": {"Co–Ir": 2.57, "Pd–Pd": 2.69}, "neighbours": {"Co": "6 Ir at 2.57 Å and 6 Co at 2.69 Å [cuboctahedron]", "Ir": "3 Co at 2.57 Å, 6 Ir at 2.69 Å and 3 Pd at 2.79 Å [cuboctahedron]", "Pd": "6 Pd at 2.69 Å and 6 Ir at 2.79 Å [cuboctahedron]"}, "lowest_mixture_of_other_formulas": [{"formula": "Ir", "share_of_atoms": 0.5}, {"formula": "CoPd2", "space_group": "I4/mmm", "share_of_atoms": 0.375, "formation_energy_eV_per_atom": -0.025, "structure_is_from": "Alexandria"}, {"formula": "Co", "share_of_atoms": 0.125}], "energy_above_that_mixture_meV_per_atom": 71}, "notes_on_the_results": {"notes": ["The formation energy is relative to ferromagnetic fcc Co (lower in r²SCAN than its usual form), fcc Ir and fcc Pd (ferromagnetic in r²SCAN, unlike the real metal; the moments lower that metal by about 10 meV per Pd atom)."]}, "run_times": {"relaxation_and_ground_state": ["The learned potential PET-OMat, first guess at the structure, which DFT may not use (4 atoms): 10 s on 4 vCPUs (AMD EPYC).", "Our DFT code, r²SCAN single point, 9 runs: from 6 s (4 atoms, 675 k-points, light settings) to 18 s (4 atoms, 1,600 k-points, spin-polarised, light settings) on 4 vCPUs (AMD EPYC), summing to 98 s.", "Our DFT code, r²SCAN single point, 6 runs (spin-polarised): from 10 s (16 atoms, 196 k-points, light settings) to 45 s (16 atoms, 400 k-points, light settings) on 16 vCPUs (AMD EPYC), summing to 2.2 min.", "Our DFT code, r²SCAN relaxation (4 atoms, 784 k-points, spin-polarised, 5 steps): 23 s on 4 vCPUs (AMD EPYC).", "Our DFT code, r²SCAN relaxation, 5 runs (spin-polarised): from 12 s (8 atoms, 392 k-points, 5 steps) to 34 s (8 atoms, 2,700 k-points, 4 steps) on 16 vCPUs (AMD EPYC), summing to 1.8 min.", "Our DFT code, r²SCAN single point with band energies (8 atoms, 2,700 k-points, bands at 179 k-points, spin-polarised): 33 s on 16 vCPUs (AMD EPYC).", "Our DFT code, r²SCAN single point with density of states (8 atoms, 256 k-points, 2,048-point k-mesh for the density of states, spin-polarised): 16 s on 16 vCPUs (AMD EPYC).", "Our DFT code, r²SCAN+SOC single point with density of states (8 atoms, 256 k-points, 2,048-point k-mesh for the density of states): 34 s on 16 vCPUs (AMD EPYC).", "Together these used 95 vCPU-minutes."]}}